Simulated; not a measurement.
{"material": "amorphous SiO₂/largely crystalline HfO₂ with an oxide layer of 75% Nb and 25% Lu", "family": "dipole layers between amorphous silica and largely crystalline hafnia", "design": {"dopant": "Lu", "codopant": "Nb", "share": 75}, "added_cations_1e14_per_cm2": {"Lu": 1.81, "Nb": 5.44}, "method": "Learned potentials made this structure. NEP89 quenched the two films, and PET-MAD relaxed them, and then, with every mass set to 25 u, melted the middle of the stack at 5000 K, held it at 3200 K for 4.5 ps, cooled it to 1400 K in 9 ps and then to 100 K, and relaxed it. r²SCAN at 500 eV (PAW, Γ point, dipole correction) then relaxed it for up to 12 steps, towards 0.12 eV/Å. Atoms tagged 0 stayed where the potentials put them, and those tagged 2 moved as one body. The undoped stacks' and crystalline oxides' values were calculated beforehand in the DFT code, with the same PAW files. A threshold shift is the vacuum step of a blank, which is the same stack with a layer of HfO₂, less this stack's.", "check_against_measurements": "This method missed its check: for six elements, differences between mean shifts were 0.32 V off, where 0.25 was allowed and predicting no change gives 0.44. That supports a large change's direction, and not its size. The other quantities are unchecked. No measured shift was compared for Lu. No measured shift was compared for Nb.", "limits": "There is no silicon channel, gate metal or fixed charge, and the layer was put at the interface by hand. The potentials have no explicit long-range electrostatics. PET-MAD's energies favour large dipoles more than r²SCAN's do, so it probably exaggerates differences between layers. The slab's free faces can set its gap. The melt's height is fixed by an assumed volume for each oxide, which the added thickness mostly repeats.", "note": "This is one small glass. Its step scatters from glass to glass by 0.6 to 1.2 V, depending on the layer, so only the mean of many is a prediction. A state's shares are as the DFT code divides it among the atoms, and another division would give other shares.", "zero_of_the_shifts": "The blank only adds HfO₂ to HfO₂, which should shift nothing, yet its vacuum step lies 0.26 ± 0.05 V from that of the stack with no layer, for an unknown cause. So the zero of these shifts is unsure by about that much, and those from the blank were mostly more negative than the measured ones. This layer's mean shift is negative from the blank and positive from the stack with no layer, so the calculation doesn't show which way it moves a threshold.", "threshold_shift_of_all_cells_V": {"mean": -0.07, "standard_error": 0.066, "cells": 128, "mean_from_the_stack_with_no_layer": 0.194}, "r2SCAN": {"vacuum_step_hafnia_less_silica_eV": -2.811, "slab_gap_eV": 2.834, "highest_filled_state_shares": {"Si": 0.05, "O": 0.95, "Hf": 0.0, "Nb": 0.0, "Lu": 0.0}, "lowest_empty_state_shares": {"Si": 0.0, "O": 0.35, "Hf": 0.06, "Nb": 0.58, "Lu": 0.02}, "threshold_shift_V": 0.879, "largest_force_left_eV_per_angstrom": 0.11, "dopants": {"Lu": {"effective_coordination_number": 4.86, "oxygen_bond_angstrom": 2.163, "share_of_its_oxygens_on_Si": 0.0, "share_of_its_oxygens_on_Hf": 0.4}, "Nb": {"effective_coordination_number": 4.31, "oxygen_bond_angstrom": 1.893, "share_of_its_oxygens_on_Si": 0.24, "share_of_its_oxygens_on_Hf": 0.52}}, "Si_O_Si_bridges": 45, "oxygens_on_one_Si": 7, "O_O_bonds": 0}, "structure_from_the_learned_potentials": {"cell_angstrom": [10.5, 10.5, 30.0], "elements": "Si O O O O Si Si O O O Si O Si O O Si Si O Si Si O O O O O O O Si O O Si O O O O O O O Si O Si Si O O Si O Si O O O O Si O O O O Si O O O Si O O Si O O Si O O Si Si Si O Hf Hf O O O O O O O O Hf O Hf O O O O O Hf O Hf O Hf O O O O O Hf Hf O O Hf Hf O O O O O Hf Hf O O O O Hf Hf O O O O Hf Hf O O O O Hf Hf O O Hf Hf O Hf Hf O O O Hf O O O O O Nb Lu Nb O Nb O O O Nb O O O Lu O Nb O O Nb O O O O", "tags": "00000101101101110010101010110010110000110110010101101101111000011010010022122212111111222121212112212111221211122211112212211211122222211221221111111111111111111111111111", "positions_angstrom": [[2.89, 8.423, 5.967], [7.888, 6.806, 6.315], [8.286, 2.009, 7.293], [9.665, 8.575, 5.819], [4.387, 8.602, 5.391], [7.585, 1.083, 10.956], [6.776, 9.222, 8.848], [4.056, 3.008, 10.119], [6.369, 2.11, 10.679], [8.072, 8.752, 7.984], [9.944, 8.654, 11.487], [9.253, 7.597, 10.431], [1.938, 3.24, 7.034], [2.818, 9.322, 12.812], [8.059, 5.926, 13.272], [9.245, 6.006, 10.057], [1.843, 8.073, 8.508], [3.144, 2.26, 6.554], [7.376, 9.518, 13.019], [1.388, 6.0, 6.509], [7.314, 10.431, 9.824], [4.971, 0.527, 5.802], [1.578, 7.229, 17.534], [1.742, 9.541, 5.61], [0.228, 5.513, 10.485], [8.966, 5.626, 8.503], [8.085, 5.173, 10.855], [7.059, 5.341, 12.104], [0.643, 9.047, 7.967], [0.4, 2.81, 6.73], [10.466, 1.106, 10.361], [2.182, 4.626, 6.271], [3.987, 8.106, 11.066], [5.868, 6.34, 11.731], [7.006, 9.18, 5.557], [5.868, 2.868, 6.246], [1.496, 6.551, 8.04], [10.315, 5.756, 6.211], [2.401, 8.104, 11.661], [6.278, 8.046, 9.815], [8.16, 8.385, 6.39], [3.258, 0.103, 13.655], [4.359, 1.12, 12.93], [10.125, 0.452, 6.339], [8.85, 5.644, 6.88], [1.468, 1.743, 10.615], [0.329, 9.528, 6.429], [1.86, 8.306, 10.069], [4.987, 1.571, 8.305], [9.062, 1.785, 10.916], [2.428, 6.462, 11.99], [9.874, 1.693, 7.311], [10.312, 10.079, 10.803], [7.742, 0.548, 16.6], [2.157, 7.042, 5.531], [7.405, 0.579, 12.51], [5.514, 7.83, 11.23], [2.144, 4.044, 11.324], [8.796, 8.891, 12.625], [5.635, 9.435, 7.721], [4.702, 1.822, 6.713], [6.578, 3.609, 8.607], [3.113, 8.473, 7.584], [1.308, 5.364, 11.69], [7.145, 9.349, 14.625], [1.97, 3.516, 8.619], [2.404, 3.028, 10.12], [10.328, 1.296, 8.796], [8.047, 4.34, 6.416], [5.492, 2.633, 9.429], [7.188, 3.207, 7.138], [5.518, 9.542, 6.108], [3.513, 2.098, 22.781], [0.013, 0.628, 24.174], [3.59, 4.809, 20.489], [7.009, 2.097, 22.785], [5.258, 4.585, 24.551], [5.264, 7.026, 24.602], [5.277, 6.036, 20.729], [5.265, 9.834, 24.547], [7.012, 8.941, 18.897], [10.147, 7.317, 14.91], [8.72, 8.749, 20.89], [3.508, 10.09, 20.546], [1.906, 9.838, 16.743], [0.071, 5.13, 20.617], [0.01, 4.626, 22.594], [0.007, 7.349, 22.788], [0.018, 9.877, 22.59], [10.416, 1.438, 19.102], [1.766, 9.832, 24.545], [5.325, 7.526, 19.206], [3.51, 4.626, 22.595], [5.292, 2.272, 19.26], [0.011, 2.1, 22.788], [6.987, 4.97, 20.45], [1.766, 8.811, 20.862], [3.511, 7.347, 22.791], [8.759, 4.585, 24.549], [8.811, 3.54, 20.862], [7.015, 7.345, 22.782], [1.672, 2.494, 18.953], [8.724, 7.558, 19.121], [3.575, 3.399, 18.975], [1.765, 1.773, 24.597], [3.514, 0.627, 24.172], [1.479, 2.747, 14.973], [8.757, 7.03, 24.609], [6.938, 6.411, 18.856], [5.276, 8.714, 20.882], [5.127, 0.784, 20.642], [3.517, 9.872, 22.59], [7.011, 5.879, 24.178], [8.759, 3.215, 23.076], [5.241, 3.465, 20.966], [10.206, 9.176, 18.7], [3.475, 8.883, 18.884], [6.84, 3.593, 18.982], [7.01, 0.63, 24.176], [8.761, 8.465, 23.073], [5.285, 8.696, 17.047], [1.759, 4.582, 24.55], [8.765, 9.838, 24.541], [3.616, 6.324, 18.954], [8.577, 2.272, 19.306], [1.76, 8.463, 23.073], [8.69, 6.029, 20.613], [8.739, 0.755, 20.773], [6.137, 2.444, 14.916], [5.259, 1.778, 24.604], [5.26, 3.217, 23.076], [5.264, 8.463, 23.075], [1.755, 7.024, 24.603], [7.012, 9.875, 22.593], [0.006, 5.878, 24.179], [7.035, 10.156, 20.503], [1.739, 3.503, 20.899], [1.762, 3.215, 23.074], [3.508, 5.877, 24.181], [0.16, 6.954, 19.703], [8.759, 1.778, 24.603], [7.012, 4.623, 22.594], [10.491, 10.252, 20.339], [2.023, 0.796, 20.119], [9.492, 6.127, 17.666], [0.392, 5.002, 13.002], [8.984, 2.992, 17.417], [6.257, 4.017, 12.625], [5.03, 2.807, 13.542], [8.233, 2.393, 15.5], [7.118, 9.366, 16.515], [1.978, 6.022, 20.791], [1.994, 7.407, 19.3], [0.401, 4.17, 18.845], [1.542, 2.585, 16.937], [6.114, 8.842, 12.338], [9.673, 5.72, 14.257], [4.166, 0.935, 17.961], [4.056, 10.218, 15.095], [6.974, 1.1, 19.022], [0.231, 8.498, 16.615], [0.734, 4.817, 15.589], [3.703, 9.956, 16.926], [8.694, 4.625, 15.515], [2.034, 1.022, 14.166], [10.09, 4.549, 17.047], [8.531, 8.304, 16.914], [0.74, 8.132, 12.242], [10.105, 2.384, 14.653], [3.473, 3.451, 14.247]]}, "structure_after_r2SCAN": {"cell_angstrom": [10.5, 10.5, 30.0], "elements": "Si O O O O Si Si O O O Si O Si O O Si Si O Si Si O O O O O O O Si O O Si O O O O O O O Si O Si Si O O Si O Si O O O O Si O O O O Si O O O Si O O Si O O Si O O Si Si Si O Hf Hf O O O O O O O O Hf O Hf O O O O O Hf O Hf O Hf O O O O O Hf Hf O O Hf Hf O O O O O Hf Hf O O O O Hf Hf O O O O Hf Hf O O O O Hf Hf O O Hf Hf O Hf Hf O O O Hf O O O O O Nb Lu Nb O Nb O O O Nb O O O Lu O Nb O O Nb O O O O", "tags": "00000101101101110010101010110010110000110110010101101101111000011010010022122212111111222121212112212111221211122211112212211211122222211221221111111111111111111111111111", "positions_angstrom": [[2.89, 8.423, 5.967], [7.888, 6.806, 6.315], [8.286, 2.009, 7.293], [9.665, 8.575, 5.819], [4.387, 8.602, 5.391], [7.589, 1.068, 10.963], [6.776, 9.222, 8.848], [4.072, 3.005, 10.121], [6.374, 2.1, 10.686], [8.072, 8.752, 7.984], [9.973, 8.645, 11.454], [9.285, 7.587, 10.405], [1.938, 3.24, 7.034], [2.856, 9.299, 12.758], [8.092, 5.955, 13.27], [9.278, 5.998, 10.041], [1.843, 8.073, 8.508], [3.144, 2.26, 6.554], [7.387, 9.467, 12.985], [1.388, 6.0, 6.509], [7.317, 10.419, 9.836], [4.971, 0.527, 5.802], [1.661, 7.125, 17.469], [1.742, 9.541, 5.61], [0.268, 5.509, 10.449], [8.966, 5.626, 8.503], [8.149, 5.153, 10.869], [7.116, 5.322, 12.104], [0.643, 9.047, 7.967], [0.4, 2.81, 6.73], [10.478, 1.095, 10.353], [2.182, 4.626, 6.271], [3.999, 8.004, 11.053], [5.908, 6.29, 11.708], [7.006, 9.18, 5.557], [5.868, 2.868, 6.246], [1.496, 6.551, 8.04], [10.315, 5.756, 6.211], [2.415, 8.067, 11.645], [6.293, 8.025, 9.8], [8.16, 8.385, 6.39], [3.331, 0.061, 13.602], [4.397, 1.096, 12.868], [10.125, 0.452, 6.339], [8.85, 5.644, 6.88], [1.482, 1.728, 10.608], [0.329, 9.528, 6.429], [1.878, 8.299, 10.068], [4.987, 1.571, 8.305], [9.073, 1.754, 10.94], [2.41, 6.435, 12.025], [9.874, 1.693, 7.311], [10.345, 10.065, 10.777], [7.754, 0.47, 16.502], [2.157, 7.042, 5.531], [7.397, 0.546, 12.521], [5.532, 7.776, 11.203], [2.168, 4.018, 11.319], [8.812, 8.877, 12.578], [5.635, 9.435, 7.721], [4.702, 1.822, 6.713], [6.578, 3.609, 8.607], [3.113, 8.473, 7.584], [1.318, 5.329, 11.665], [7.196, 9.223, 14.59], [1.97, 3.516, 8.619], [2.418, 3.01, 10.105], [10.328, 1.296, 8.796], [8.047, 4.34, 6.416], [5.504, 2.628, 9.425], [7.188, 3.207, 7.138], [5.518, 9.542, 6.108], [3.617, 2.005, 22.704], [0.116, 0.534, 24.097], [3.689, 4.715, 20.405], [7.112, 2.004, 22.708], [5.362, 4.492, 24.474], [5.367, 6.933, 24.524], [5.371, 5.946, 20.659], [5.368, 9.741, 24.47], [7.107, 8.847, 18.819], [10.23, 7.253, 14.872], [8.83, 8.654, 20.809], [3.612, 9.994, 20.468], [2.018, 9.778, 16.704], [0.156, 5.022, 20.54], [0.113, 4.532, 22.516], [0.111, 7.256, 22.711], [0.122, 9.783, 22.512], [10.52, 1.311, 19.021], [1.869, 9.738, 24.468], [5.414, 7.426, 19.138], [3.614, 4.533, 22.518], [5.398, 2.18, 19.168], [0.114, 2.007, 22.71], [7.082, 4.872, 20.371], [1.872, 8.709, 20.798], [3.615, 7.253, 22.714], [8.862, 4.492, 24.472], [8.908, 3.443, 20.797], [7.119, 7.251, 22.705], [1.757, 2.401, 18.879], [8.826, 7.446, 19.052], [3.664, 3.298, 18.911], [1.869, 1.68, 24.52], [3.617, 0.534, 24.095], [1.538, 2.696, 14.905], [8.861, 6.936, 24.531], [7.03, 6.318, 18.798], [5.376, 8.621, 20.812], [5.218, 0.693, 20.548], [3.621, 9.778, 22.513], [7.115, 5.786, 24.101], [8.863, 3.122, 22.999], [5.351, 3.372, 20.887], [10.366, 9.059, 18.643], [3.573, 8.789, 18.813], [6.946, 3.5, 18.902], [7.114, 0.536, 24.099], [8.864, 8.372, 22.996], [5.372, 8.595, 16.98], [1.862, 4.488, 24.472], [8.869, 9.745, 24.464], [3.712, 6.226, 18.883], [8.695, 2.173, 19.235], [1.864, 8.369, 22.996], [8.779, 5.934, 20.554], [8.848, 0.658, 20.699], [6.095, 2.379, 14.911], [5.362, 1.685, 24.526], [5.364, 3.124, 22.999], [5.368, 8.37, 22.997], [1.858, 6.93, 24.526], [7.115, 9.782, 22.516], [0.11, 5.784, 24.102], [7.139, 10.063, 20.422], [1.833, 3.406, 20.827], [1.865, 3.122, 22.996], [3.612, 5.784, 24.104], [0.249, 6.848, 19.657], [8.863, 1.684, 24.526], [7.116, 4.529, 22.517], [10.605, 10.151, 20.27], [2.128, 0.701, 20.052], [9.565, 5.978, 17.636], [0.372, 4.928, 12.951], [9.048, 2.837, 17.316], [6.367, 3.985, 12.659], [5.064, 2.781, 13.495], [8.249, 2.327, 15.382], [7.203, 9.265, 16.472], [2.075, 5.92, 20.707], [2.077, 7.308, 19.226], [0.432, 4.024, 18.794], [1.597, 2.546, 16.876], [6.116, 8.802, 12.313], [9.707, 5.675, 14.222], [4.298, 0.852, 17.857], [4.157, 10.123, 15.01], [7.088, 1.008, 18.966], [0.339, 8.444, 16.55], [0.789, 4.743, 15.529], [3.816, 9.87, 16.837], [8.737, 4.543, 15.469], [2.118, 0.965, 14.161], [10.148, 4.409, 16.967], [8.653, 8.236, 16.878], [0.755, 8.127, 12.232], [10.166, 2.286, 14.625], [3.513, 3.422, 14.201]]}, "run_times": ["melt and quench of 2 cells with the learned potential PET-MAD, 64 runs (170 atoms): 2,197 to 5,024 s each on 4 vCPUs (AMD EPYC, Intel Xeon).", "r²SCAN relaxation, 128 runs (170 atoms): 110 to 1,292 s each on 16 vCPUs (AMD EPYC, Intel Xeon).", "HSE06 single point, 4 runs (170 atoms): 473 to 808 s each on 16 vCPUs (AMD EPYC, Intel Xeon)."]}